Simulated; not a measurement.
{"film": "amorphous In–Ga oxide (In:Ga = 1:2)", "defect": "one H in an oxygen vacancy", "method": "Plane-wave PAW DFT in VASP 6.6.1, with the potentials In_d, Ga_d_GW, Zn, O and H, at 450 eV, in a periodic amorphous cell of about 72 metal atoms, made self-consistent at the one k-point (¼, ¼, ¼). Each run begins with a rough one in PBEsol, which in a charged cell gives a BRMIX warning, as it starts from neutral atoms. Every run is a single point at a structure that r²SCAN relaxed in our DFT code, in a cell that a learned potential had quenched. A defect's structure is a minimum from a search about one site. It needn't be the lowest there, nor its charge the stable one. The cell has one defect for about 100 O, and a uniform background cancels any charge. Its O are matched to the perfect film's by the least movement, which also names any vacant site, and a distance from the defect is from the nearest of that site and its H. r²SCAN and LAK are meta-GGAs, and HSE06 is a screened hybrid. A quadrupole coupling, as NMR sees it, is C_Q = eQV_zz/h, where V_zz is the largest principal value in size of the electric field gradient at the nucleus, with the atoms at rest and no spin. η is that tensor's asymmetry, from 0 to 1, and near 1 the sign of C_Q means little. Q is 2.85783 for ²H, −25.58 for ¹⁷O, 772 for ¹¹⁵In, 107 for ⁷¹Ga and 122 for ⁶⁷Zn, in mb (Pyykkö, Mol. Phys. 116, 1328, 2018), the last good to 8%. The cores are frozen, so their polarisation is left out. The atoms described are any H, any hydroxyl's O, the nearest metal to any H on metal and, where electrons are trapped, the nearby metal or pair of metals whose spheres gain most s electrons in r²SCAN. Beside an H, those must also match the metals that hold the electrons in our DFT code. If that leaves no O or no metal, the most changed one is added, which is that within 4 Å whose 1s level the defect moves most, up or down. In, Ga and Zn count as bonded to O within 2.65, 2.35 and 2.5 Å, and to H within 2.45, 2.2 and 2.25, and H to O within 1.3.", "film's_making": "The film is modelled by 8 cubic, periodic and stoichiometric cells of 180 atoms, with no surface and no hydrogen of their own. A learned potential cooled each from a melt, at 10 K/ps from 1,900 to 700 K, at no pressure. r²SCAN relaxed the cells to zero pressure, though a cube keeps a shear stress of about 1 GPa, and aged them: it put a vacancy (neutral, and +2) or a proton at each O, or a hydride beside each metal atom, relaxed, undid that and relaxed again, and kept any form that was over 0.04 eV lower with no O–O or metal–metal bond. A wider search can still find lower ones. A sputtered or ALD film isn't made so, and its structure may differ.", "known_errors": "Against PySCF's r²SCAN with all electrons in 11 small molecules, the gradients at In, Ga and Zn were on average 10 to 12% too small with the usual potentials, and 2 to 4% with semicore ones, which free the next s and p shells. With either they were about 4% too small at O, and 3% too large at H. In four cells of amorphous InGaZnO₄, semicore potentials raised In's by 10%, Ga's by 9% and Zn's by 4%. No value here is corrected for that. In five defects' cells with the usual potentials, a cutoff of 600 eV or four k-points moved an element's in r²SCAN by under 1% on average. No larger cell was tried, and no second code has repeated a film.", "lab_check": "Against seven measured couplings of Zn, Ga and O in crystalline oxides and hydroxides, r²SCAN's median miss was 20%, which misses our bar of 15%, LAK's 20% and HSE06's 18%. r²SCAN's were 20 to 26% too small at three Ga, 43% at the one Zn, and up to 17% too large at three O. With semicore potentials, which we tried afterwards, its median miss was 18%. We found none at In or H, or in a film.", "series": "Quadrupole couplings: single H atoms in oxygen vacancies in amorphous In–Ga oxide (In:Ga = 1:2)", "cell": {"name": "cell 3, site 164", "atoms_with_no_defect": "In24 Ga48 O108", "side_Å": 12.97, "film's_density_g/cm³": 5.82}, "charge": "+1", "hydrogen_is": "H on metal", "metals_about_the_vacant_site_in_the_perfect_film": "InGa2", "atoms_within_4_Å_of_the_defect_or_described_below,_by_their_numbers_in_this_cell,_xyz_in_Å": "the vacant site: -0.41 0.34 -0.08; H 179: 0.00 0.00 0.00; Ga 49: 0.85 0.73 1.31; In 1: 0.68 -1.00 -1.61; O 122: 0.36 2.41 0.70; O 82: -0.15 -0.46 2.47; Ga 69: -0.96 2.75 -0.58; O 129: 2.25 0.32 -1.29; O 98: 2.38 -0.64 1.19; O 107: -1.19 -1.95 -1.52; Ga 60: -1.98 -1.02 1.85; O 145: -2.54 0.85 1.89; O 93: 0.94 -2.80 -0.13; O 171: -2.72 2.10 -0.84; In 11: 0.99 -2.32 1.95; O 104: -0.23 -0.10 -3.30; Ga 68: -0.95 -3.16 -0.21; O 125: -1.08 -2.73 1.58; O 115: -0.28 2.86 -2.27; O 162: -3.22 -1.63 0.55; Ga 38: -3.69 1.68 0.71; Ga 35: 3.65 -0.30 -0.26; O 128: 1.90 1.14 3.02; Ga 71: -0.25 1.66 -3.67", "nuclei": [{"nucleus": "²H of atom 179", "is": "an H on metal", "neighbours_(and_how_many_O_each_metal_has)": "Ga at 1.72 Å (4 O), In at 2.01 Å (5 O); nearest O at 2.52 and 2.53 Å", "C_Q_MHz": {"r²SCAN": 0.053, "LAK": 0.056, "HSE06": 0.055}, "η": {"r²SCAN": 0.23, "LAK": 0.22, "HSE06": 0.23}}, {"nucleus": "¹⁷O of atom 122", "is": "the most changed O within 4 Å", "neighbours_(and_how_many_O_each_metal_has)": "Ga at 1.85 Å (4 O), Ga at 1.87 Å (4 O), In at 2.28 Å (6 O)", "from_the_defect_Å": 2.34, "in_the_perfect_film": "Ga at 1.85 Å (5 O), Ga at 1.94 Å (5 O), In at 2.14 Å (6 O)", "moved_from_there_Å": 0.35, "in_the_perfect_film_in_r²SCAN": {"C_Q_MHz": 4.3, "η": 0.8}, "C_Q_MHz": {"r²SCAN": 5.6, "LAK": 5.19, "HSE06": 5.84}, "η": {"r²SCAN": 0.74, "LAK": 0.78, "HSE06": 0.72}}, {"nucleus": "⁷¹Ga of atom 49", "is": "the nearest metal to an H on metal", "neighbours": "O at 1.85, 1.94, 2.05 and 2.05 Å; H at 1.72 Å; nearest metal Ga at 2.96 Å", "from_the_defect_Å": 1.72, "in_the_perfect_film": "O at 1.85, 1.94, 1.94, 2.03 and 2.11 Å; nearest metal Ga at 2.86 Å", "moved_from_there_Å": 0.05, "in_the_perfect_film_in_r²SCAN": {"C_Q_MHz": 24.6, "η": 0.71}, "C_Q_MHz": {"r²SCAN": 21.6, "LAK": 21.8, "HSE06": 22.3}, "η": {"r²SCAN": 0.62, "LAK": 0.6, "HSE06": 0.64}}], "other_atoms_within_4_Å": {"columns": "the atom (and its neighbours), its distance from the defect in Å, C_Q in MHz in the perfect film in r²SCAN, the same here in r²SCAN, LAK and HSE06, and η here in r²SCAN", "rows": ["In 1 (5 O and 1 H, was 6 O) 2.01 -166 -180 -180 -190 0.45", "O 82 (InGa3) 2.52 1.45 1.88 1.84 1.87 0.61", "Ga 69 (4 O, was 5 O) 2.52 -12.6 31.6 31.6 32.4 0.33", "O 129 (In2Ga) 2.62 4.95 4.63 4.29 4.84 0.37", "O 98 (InGa3) 2.74 1.97 1.82 1.68 1.89 0.31", "O 107 (In2Ga) 2.75 -4.90 4.34 3.97 4.59 0.93", "Ga 60 (5 O) 2.84 15.5 9.8 9.8 10.1 0.15", "O 145 (InGa2) 2.94 5.30 5.21 4.82 5.48 0.08", "O 93 (In3Ga) 2.95 1.30 1.53 -1.45 1.62 0.87", "O 171 (Ga3) 3.00 6.13 5.81 5.50 5.98 0.20", "In 11 (6 O) 3.19 -228 -226 -223 -239 0.52", "O 104 (In2Ga) 3.26 3.90 4.13 3.70 4.43 0.93", "Ga 68 (4 O) 3.30 30.6 27.5 27.7 28.4 0.45", "O 125 (InGa2) 3.33 2.17 2.04 -1.96 2.09 1.00", "O 115 (InGa2) 3.34 5.19 5.24 4.94 5.43 0.90", "O 162 (In2Ga) 3.49 4.65 4.84 4.61 5.03 0.36", "Ga 38 (4 O) 3.63 -14.4 -16.9 -16.8 -17.6 0.63", "Ga 35 (5 O) 3.68 -23.4 -22.7 -22.9 -23.5 0.96", "O 128 (InGa3) 3.75 1.60 1.38 1.32 1.37 0.53", "Ga 71 (4 O) 3.83 22.4 20.2 20.3 21.2 0.71"]}, "run_times": ["r²SCAN ground state, with core levels and field gradients, in VASP, 2 runs (180 atoms): 604 to 1,068 s each on 16 vCPUs (Intel Xeon).", "LAK ground state, with core levels and field gradients, in VASP (180 atoms): 897 s on 16 vCPUs (AMD EPYC).", "HSE06 ground state, with core levels and field gradients, in VASP (180 atoms): 4,263 s on 16 vCPUs (Intel Xeon)."]}